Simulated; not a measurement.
{"formula": "Cs3Zr7BCl20", "space_group": "R-3c", "property": "band gap", "method": {"name": "HSE06, without phonons or spin–orbit coupling, but for the values that name the coupling", "program": "dft", "known_error": "In our tests on 150 semiconductors to which it gave 1 to 4 eV, HSE06 missed the measured gap by 0.3 eV on average, and was up to about 1 eV too narrow in ionic ones."}, "notes": ["Coordinates of k are in the reciprocal axes of the conventional cell."], "structure": {"cell": {"a": 12.672, "c": 34.634}, "sites": [["Cs", "18d", 0.5, 0, 0], ["Zr", "6a", 0, 0, 0.25], ["Zr", "36f", 0.0061, 0.1512, 0.0386], ["B", "6b", 0, 0, 0], ["Cl", "12c", 0, 0, 0.179], ["Cl", "18e", 0.1871, 0, 0.25], ["Cl", "18e", 0.6535, 0, 0.25], ["Cl", "36f", 0.006, 0.1655, 0.9152], ["Cl", "36f", 0.0056, 0.4941, 0.1664]], "relaxed_in": "r²SCAN+rVV10", "starting_structure": "a measured one from the Crystallography Open Database"}, "values": {"band_gap_eV": 1.91, "gap_type": "indirect, but nearly direct", "valence_top_at": "Γ", "conduction_bottom_at": "zone-boundary point k = (0, 0.5, 1)", "least_direct_gap_eV": 1.93, "least_direct_gap_at": "zone-boundary point k = (0, 0.5, 1)", "band_gap_with_spin_orbit_eV": 1.9}, "ground_state": {"method": "r²SCAN+rVV10", "program": "dft", "energy_above_hull_meV_per_atom": 1, "band_gap_eV": 1.42, "magnetic_order": "none"}, "notes_on_the_results": {"notes": ["The gap with spin–orbit coupling is HSE06's, less the 0.01 eV that the coupling takes from the gap in r²SCAN on this structure."]}, "run_times": {"this_property": ["HSE06 single point with band energies (62 atoms, 4 k-points, bands at 2 k-points): 1.9 min on 32 vCPUs (Intel Xeon).", "r²SCAN single point, 2 runs (62 atoms): 12 s (2×2×2 k-mesh) and 16 s (3×3×3 k-mesh) on 16 vCPUs (AMD EPYC).", "r²SCAN single point with band energies, 2 runs (62 atoms, 2×2×2 k-mesh): 31 s (bands at 25 k-points) and 31 s (bands at 23 k-points) on 16 vCPUs (AMD EPYC).", "r²SCAN+SOC single point with band energies (62 atoms, 2×2×2 k-mesh, with a search for the band edges over many further k-points): 52 s on 16 vCPUs (AMD EPYC).", "Together these used 99 vCPU-minutes.", "Of these, the runs added for a study of the band edges with spin–orbit coupling (methods run: r²SCAN, r²SCAN+SOC) used 38 vCPU-minutes.", "A calculation may also rest on runs that weren't added for it."]}}